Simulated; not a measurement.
{"formula": "GaP", "space_group": "F-43m", "property": "the electronic permittivity and Born charges in a chosen functional, on the same structure", "method": {"name": "the electrons' response, starting from the crystal as relaxed in r²SCAN", "program": "our DFT code", "settings": {"functional": "r2scan"}, "run_in": "r²SCAN", "as_run": ["Our DFT code calculated the response to a field by perturbation theory in r²SCAN, on the structure from r²SCAN."], "by_quantity": ["birefringence: r²SCAN, on the structure from r²SCAN, of the electrons alone, at long wavelengths; in size", "electronic permittivity: r²SCAN, on the structure from r²SCAN", "refractive index: r²SCAN, on the structure from r²SCAN, of the electrons alone, at long wavelengths"], "in_general": "Perturbation theory in the chosen functional, with no U, gives the electrons' response to a uniform field, with local fields and exchange and correlation. The structure and magnetic order stay the ground state's, so a difference between functionals is the electrons' alone. Against about 20 crystals' measurements, the mean permittivity in PBEsol was typically 10% high, in r²SCAN 4% high and in HSE06 2% off, more at narrow gaps. Our DFT code, or in a repeat VASP, gives the permittivity and the Born charges, and our own scripts impose the crystal's symmetry and the charges' sum rule, and take square roots for the indices."}, "notes": ["Our DFT code calculated the response to a field by perturbation theory in r²SCAN, on the structure from r²SCAN."], "structure": {"cell": {"a": 5.451}, "sites": [["Ga", "4a", 0, 0, 0], ["P", "4c", 0.25, 0.25, 0.25]], "relaxed_in": "r²SCAN", "starting_structure": "a measured one from the Crystallography Open Database"}, "values": {"electronic_permittivity_in_r²SCAN": 9.36, "refractive_index_in_r²SCAN": 3.06, "birefringence_in_r²SCAN": 0}, "notes_on_the_results": {"notes": ["Electronic permittivity ε∞, with the ions held: 9.36. Well below the gap and above the vibrations, the mean gives a refractive index of 3.060.", "Born charges in e, as means over directions: Ga +2.15, P −2.15."]}, "run_times": {"this_calculation": ["Our DFT code, r²SCAN single point (2 atoms, 7×7×7 k-mesh): 1 s on 4 vCPUs (Intel Xeon).", "Our DFT code, r²SCAN DFPT permittivity and Born charges with their ground state (2 atoms, 7×7×7 k-mesh, 8×8×8 k-mesh for the field's response in a reduced basis): 25 s on 4 vCPUs (Intel Xeon).", "Together these used 1.7 vCPU-minutes."]}}